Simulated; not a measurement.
{"formula": "SnGe2Cl6", "space_group": "C2/c", "property": "Bader charges", "method": {"name": "r²SCAN+rVV10, with Bader's analysis of the density", "program": "our DFT code", "known_error": "In our tests on over 100 crystals, our DFT code's and VASP's mean charges of an element differed by 0.01 e in the median, and by about 0.3 e at most, in perchlorates, where our DFT code's match a calculation with all the electrons."}, "notes": ["Sites are numbered by element in the order of the structure's list, and are given only where an element's atoms differ by 0.05 e or more.", "A Bader charge is not an oxidation state: in a salt it's usually smaller, and in an alloy it also counts how the atoms share the space.", "Our own script averages the atoms' charges, and gives any maximum of the density on a bond between two like atoms of a non-metal or metalloid to those atoms.", "The values leave out spin–orbit coupling.", "The remaining notes are on the crystal's structure and ground state.", "The gap of a halide in r²SCAN+rVV10 is typically 25 to 35% too narrow, by our tests."], "caution": "The crystal's structure or ground state is in some doubt; see the notes after the results.", "values": {"mean_charges_e": {"Sn": 1.32, "Ge": 1.15, "Cl": -0.61}, "charges_of_unlike_sites_e": {"Cl1": -0.65, "Cl2": -0.56, "Cl3": -0.61}, "mean_basin_volumes_Å3": {"Sn": 26.8, "Ge": 18.7, "Cl": 30.2}}, "structure": {"cell": {"a": 15.863, "b": 9.891, "c": 6.489, "beta": 104.07}, "sites": [["Sn", "4e", 0, 0.1256, 0.25], ["Ge", "8f", 0.2125, 0.4514, 0.0183], ["Cl", "8f", 0.0954, 0.0671, 0.6605], ["Cl", "8f", 0.1057, 0.4269, 0.6815], ["Cl", "8f", 0.1845, 0.2567, 0.1806]], "relaxed_in": "r²SCAN+rVV10", "starting_structure": "a calculated one from the Alexandria database"}, "ground_state": {"method": "r²SCAN+rVV10", "program": "our DFT code", "energy_above_hull_meV_per_atom": 40, "magnetic_order": "none"}, "notes_on_the_results": {"notes": ["The remaining notes are on the crystal's structure and ground state.", "The crystal's relaxation moved far from the starting structure."]}, "run_times": {"this_property": ["Our DFT code, r²SCAN+rVV10 single point with Bader charges (18 atoms, 80 k-points): 27 s on 16 vCPUs (Intel Xeon)."]}}